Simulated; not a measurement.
{"formula": "MnGeO4", "space_group": "Cmmm", "property": "electronic permittivity and Born charges", "method": {"name": "HSE06 perturbation theory, with the ions held, on the structure from r²SCAN+U (U = 1.7 eV on Mn), in its magnetic order", "program": "dft", "known_error": "In our tests of HSE06 on 15 magnetic insulators, beside four in which it gave no value or didn't finish, the electronic permittivity was typically 6% from the measured one, and no crystal's mean error was much over 10%, except in two compounds of Eu, whose values were 20 and 51% too high."}, "notes": ["The indices and the reflectance, at normal incidence, hold well below the gap and above the vibrations, and the polarisability is by Clausius and Mossotti's relation. A single permittivity is a mean over directions, and the single index and the reflectance follow from the mean electronic permittivity. The principal indices are listed lowest first, and the birefringence is their spread.", "Tensors have x along a and y in the plane of a and b, and a Born tensor is that of the atom at its site's listed position, with a row for each direction of the field. An element's sites are numbered in the structure's order.", "The structure's stability wasn't tested in HSE06.", "The remaining notes are on the crystal's structure and ground state.", "In our tests on oxides, the gap in r²SCAN with a U missed measured ones by 0.5 eV on average, and was about as often too wide as too narrow.", "r²SCAN+U can choose the wrong magnetic order, or give one to a crystal that really has none."], "caution": "Some of these results are doubtful; see the notes after them.", "structure": {"cell": {"a": 6.216, "b": 6.245, "c": 2.875}, "sites": [["Mn", "2a", 0, 0, 0], ["Ge", "2c", 0.5, 0, 0.5], ["O", "4g", 0.3064, 0, 0], ["O", "4j", 0, 0.1948, 0.5]], "relaxed_in": "r²SCAN+U (U = 1.7 eV on Mn)", "starting_structure": "a guess, made by putting other elements into another crystal's structure, and relaxing or resizing it with learned potentials"}, "values": {"electronic_permittivity": 5.85, "refractive_index": 2.42, "principal_refractive_indices": [2.22, 2.434, 2.586], "birefringence": 0.366, "reflectance_below_the_gap": 0.172, "electronic_polarisability_Å3_per_formula_unit": 8.23, "electronic_permittivity_tensor": [[5.93, 0, 0], [0, 4.93, 0], [0, 0, 6.69]], "born_charges_e": [{"site": "Mn", "mean": 4.58, "tensor": [[4.97, 0, 0], [0, 2.62, 0], [0, 0, 6.16]]}, {"site": "Ge", "mean": 4.91, "tensor": [[4.79, 0, 0], [0, 5.74, 0], [0, 0, 4.21]]}, {"site": "O1", "mean": -2.44, "tensor": [[-3.91, 0, 0], [0, -1.34, 0], [0, 0, -2.08]]}, {"site": "O2", "mean": -2.31, "tensor": [[-0.97, 0, 0], [0, -2.84, 0], [0, 0, -3.11]]}]}, "ground_state": {"method": "r²SCAN+U", "program": "dft", "energy_above_hull_meV_per_atom": 0, "magnetic_order": "antiferromagnetic"}, "notes_on_the_results": {"notes": ["Where the gap without exact exchange is narrow or closed, as it is here, HSE06's electronic permittivity can be far off."]}, "run_times": {"this_property": ["HSE06 single point (12 atoms, 72 k-points, spin-polarised): 17 s on 16 vCPUs (AMD EPYC).", "HSE06 DFPT permittivity and Born charges with their ground state (12 atoms, 72 k-points, further k-points of its own for the field's response, spin-polarised): 3.9 min on 16 vCPUs (AMD EPYC).", "Together these used 66 vCPU-minutes."]}}